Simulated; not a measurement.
{"formula": "Sc5SiTe5", "space_group": "C2/m", "property": "electric field gradients and quadrupole couplings", "method": {"name": "r²SCAN+rVV10", "program": "dft", "known_error": "In our tests on 74 crystals, 83 quadrupole couplings of various elements lay typically 10% from the measured ones, and within 25% four times in five, though small ones can be far off."}, "notes": ["The gradients are for atoms at rest. Vzz is the tensor's principal value of largest size. A coupling is the size of eQVzz/h, for the isotope's tabulated quadrupole moment Q (Stone, IAEA, INDC(NDS)-0833, 2021). A site's number counts its element's sites in the structure's order.", "Spin–orbit coupling is left out, which can move the gradients at and beside Te. In our tests it moved some heavy elements' by next to nothing, and Bi's in Bi₂Se₃ by over half."], "caution": "Some of these results are doubtful; see the notes after them.", "structure": {"cell": {"a": 12.921, "b": 5.779, "c": 8.133, "beta": 108.69}, "sites": [["Sc", "2a", 0, 0, 0], ["Sc", "4i", 0.3447, 0, 0.1579], ["Sc", "4i", 0.3459, 0, 0.686], ["Si", "2b", 0, 0.5, 0], ["Te", "2d", 0, 0.5, 0.5], ["Te", "4i", 0.1648, 0, 0.8267], ["Te", "4i", 0.1723, 0, 0.3351]], "relaxed_in": "r²SCAN+rVV10", "starting_structure": "a calculated one from the Alexandria database"}, "values": {"sites": {"Sc1": {"Vzz_1e21_V_per_m2": -1.68, "asymmetry": 0.42, "Vzz_axis": "along b (towards a neighbouring Si)", "isotope": "45Sc", "quadrupole_coupling_size_MHz": 8.94, "highest_NQR_line_MHz": 1.88}, "Sc2": {"Vzz_1e21_V_per_m2": -1.66, "asymmetry": 0.96, "Vzz_axis": "along its bonds to Si and Te", "isotope": "45Sc", "quadrupole_coupling_size_MHz": 8.84, "highest_NQR_line_MHz": 1.71}, "Sc3": {"Vzz_1e21_V_per_m2": -1.32, "asymmetry": 0.24, "Vzz_axis": "towards a neighbouring Si", "isotope": "45Sc", "quadrupole_coupling_size_MHz": 7.0, "highest_NQR_line_MHz": 1.49}, "Si": {"Vzz_1e21_V_per_m2": 1.92, "asymmetry": 0.19}, "Te1": {"Vzz_1e21_V_per_m2": -10.4, "asymmetry": 0.41}, "Te2": {"Vzz_1e21_V_per_m2": -4.11, "asymmetry": 0.24}, "Te3": {"Vzz_1e21_V_per_m2": 3.46, "asymmetry": 0.8}}}, "ground_state": {"method": "r²SCAN+rVV10", "program": "dft", "energy_above_hull_meV_per_atom": 33, "magnetic_order": "none"}, "notes_on_the_results": {"notes": ["At Si, Te1, Te2 and Te3, a coarser mesh of k-points may change the gradient by up to a quarter, or by 0.04 × 10²¹ V/m² where it is small.", "Where the asymmetry is near 1, Vzz's sign and axis say little."]}, "run_times": {"this_property": ["r²SCAN+rVV10 single point with electric field gradients, 2 runs (11 atoms): 14 s (288 k-points) and 23 s (672 k-points) on 16 vCPUs (AMD EPYC)."]}}